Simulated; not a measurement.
{"formula": "LaCoGeSi", "space_group": "P2_1/m", "property": "electric field gradients and quadrupole couplings", "method": {"name": "r²SCAN", "program": "dft", "known_error": "In our tests on 74 crystals, none a known magnet or with a U, 83 quadrupole couplings lay typically 10% from the measured ones, but small ones can be far off, and in four salts with nearly degenerate d orbitals Fe's Mössbauer splittings were mostly 1.6 to 3 times too large."}, "notes": ["The gradients are for atoms at rest. Vzz is the tensor's principal value of largest size. A coupling is the size of eQVzz/h, for the isotope's tabulated quadrupole moment Q (Stone, IAEA, INDC(NDS)-0833, 2021).", "The gradients are those of the magnetic state, whose order, uneven filling of the orbitals or slight distortion can give a site a gradient or an asymmetry that the structure's symmetry forbids. Where it makes a site's atoms differ, the largest is given. An NQR line leaves out the hyperfine field of that order, which would split it.", "The remaining notes are on the crystal's structure and ground state.", "r²SCAN puts the magnetic metals Cr, Fe and Co too low in energy beside many of their compounds, so one that has been made can seem unstable, most of all where that element is among its competing phases.", "r²SCAN can give a metal moments that are too large, or that the real one lacks, and can choose the wrong order."], "caution": "Some of these results are doubtful; see the notes after them.", "structure": {"cell": {"a": 4.358, "b": 4.157, "c": 8.414, "beta": 103.87}, "sites": [["La", "2e", 0.117, 0.25, 0.2116], ["Co", "2e", 0.3718, 0.25, 0.6071], ["Ge", "2e", 0.4378, 0.25, 0.9009], ["Si", "2e", 0.8173, 0.25, 0.5021]], "relaxed_in": "r²SCAN", "starting_structure": "a guess, made by putting other elements into another crystal's structure, and relaxing or resizing it with learned potentials"}, "values": {"sites": {"La": {"Vzz_1e21_V_per_m2": 3.63, "asymmetry": 0.36, "isotope": "139La", "quadrupole_coupling_size_MHz": 18.1, "highest_NQR_line_MHz": 3.82}, "Co": {"Vzz_1e21_V_per_m2": 3.98, "asymmetry": 0.88, "Vzz_axis": "at 20° to its shortest bond (to Si)", "isotope": "59Co", "quadrupole_coupling_size_MHz": 40.4, "highest_NQR_line_MHz": 7.93}, "Ge": {"Vzz_1e21_V_per_m2": -10.4, "asymmetry": 0.54, "isotope": "73Ge", "quadrupole_coupling_size_MHz": 49.1, "highest_NQR_line_MHz": 7.99}, "Si": {"Vzz_1e21_V_per_m2": 1.21, "asymmetry": 0.16}}}, "ground_state": {"method": "r²SCAN", "program": "dft", "energy_above_hull_meV_per_atom": 5, "magnetic_order": "ferromagnetic"}, "notes_on_the_results": {"notes": ["By Löwdin's projections, Co's d orbitals hold 7.96 electrons, and dxy + dx²−y² − (dxz + dyz)/2 − dz² is +0.12, with z along the axis of Vzz. These counts move charge from anions to cations, so they compare only between sites with like neighbours, and to about 0.03 electron. A positive imbalance makes Vzz more positive, but uneven p orbitals, which aren't counted, often outweigh it.", "At La, Ge and Si, a coarser mesh of k-points may change the gradient by up to a quarter, or by 0.04 × 10²¹ V/m² where it is small.", "Where the asymmetry is near 1, Vzz's sign and axis say little."]}, "run_times": {"this_property": ["r²SCAN single point with electric field gradients, 2 runs (8 atoms, spin-polarised): 86 s (1,296 k-points) and 2.3 min (2,660 k-points) on 16 vCPUs (AMD EPYC).", "r²SCAN single point (8 atoms, 672 k-points, spin-polarised): 57 s on 16 vCPUs (AMD EPYC).", "Together these used 75 vCPU-minutes."]}}